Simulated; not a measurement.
{"material": "P2₁2₁2 Pd₇Se₄(010) on Pm-3m Ba₃SnO(100)", "family": "joints between two conductors", "design": {"substrate": "Ba3SnO", "film": "Pd7Se4", "fit": 1}, "method": "One abrupt interface between two stoichiometric slabs in vacuum, at 0 K, with the film strained to the substrate. Indices are on the axes of each space group's standard setting. Each crystal was relaxed beforehand in r²SCAN+rVV10 in VASP. The learned potential PET-MAD ranked its faces and endings, and with D3 chose the arrangement, and but for magnetic metals and some other magnets set the film's thinning and inner displacements and each slab's far face, which DFT holds as they are. r²SCAN+rVV10 in our DFT code (PAW, 480 eV, dipole correction) relaxed up to 6 Å on each side of the interface, and the same atoms of each slab alone, for up to three pairs of endings. The values are those of the pair with the highest work of separation less the cost of its two cuts, which is the potential's less what the bare slabs gain in DFT.", "check_against_measurements": {"summary": "The works were compared with published values for 30 pairs. The 6 pairs of solid elements, whose values rest on estimated surface energies, were 0.27 J/m² off (root mean square), but the 24 of a metal on a carbide, nitride or boride, mostly measured as liquid drops and then raised by 28% (the median by which the solid metals' calculated surface energies exceed their liquids' measured surface tensions), were 1.3 J/m² too high on average, and their differences hardly beat predicting none (1.15 against 1.26 J/m²). The work functions of 41 faces, nearly all of elements, were 0.31 eV off, and 0.11 eV too low on average. Works between other compounds, and the distance, are unchecked. About a fifth of the library was added after this comparison: most of its magnets, ordered alloys and semimetals, every crystal of over 24 atoms, and those with Pr, Nd or a noble gas.", "properties": {"work of separation": {"bar": "missed, with an error in a change of 1.18 J/m², against a bar of 0.45 and 1.44 for predicting no change", "least_change_taken_as_resolved": "1.45 J/m²"}, "contact potential": {"bar": "missed, with an error in a change of 0.41 eV, against a bar of 0.30 and 0.82 for predicting no change", "least_change_taken_as_resolved": "0.45 eV"}}}, "warnings": ["Nothing tests whether the two crystals would react, or whether this interface could be grown. Other faces, endings or oxygen contents can give very different values."], "caution": "Some of these results are doubtful; see the notes after them.", "substrate": {"formula": "Ba3SnO", "space_group": "Pm-3m", "lattice_lengths_A": [5.438, 5.438, 5.438], "face": "(100)", "cells_in_the_ending": 1, "outer_planes_before_relaxing": "Ba₂O, BaSn at 2.7 Å", "bare_work_function_eV": 2.63}, "film": {"formula": "Pd7Se4", "space_group": "P2_12_12", "lattice_lengths_A": [6.988, 10.298, 5.315], "face": "(010)", "cells_in_the_ending": 1, "outer_planes_before_relaxing": "Pd, Pd at 0.5 Å, PdSe₂ at 1.4 Å, Pd at 2.2 Å", "note": "The lattice lengths are the unstrained crystal's, and the bare levels the strained film's.", "bare_work_function_eV": 4.93}, "fit": "3 cells of Pd₇Se₄(010) on 4 of Ba₃SnO(100), with [001] along [010], in 118.3 Å² and 159 atoms; the film is strained by +3.8% and +2.3% in the plane and −4.2% along its normal", "values": {"work_of_separation_J_per_m2": 2.19, "shortest_distance_across_A": 2.15, "contact_potential_eV": 2.3}, "standard_errors": {"work_of_separation_J_per_m2": 0.1, "contact_potential_eV": 0.19, "shortest_distance_across_A": 0.21}, "definitions": {"work_of_separation_J_per_m2": "The energy to part the interface into two relaxed slabs, with the film still strained.", "shortest_distance_across_A": "The shortest distance between an atom of the substrate and one of the film.", "contact_potential_eV": "The film's work function less the substrate's, on the bare faces that join.", "standard_errors": "Rough allowances for tied endings, a field in a slab, charge in r²SCAN's bands or a semimetal's gap on the k-mesh. They aren't statistical, and leave out the method's own error."}, "search": ["the learned potential PET-MAD, with D3's dispersion, relaxed 32 placings of 4 pairs of endings, and has a work of separation of 2.03 J/m² for this one", "Ba₃SnO ends, before relaxing and in one cell of its face, in Ba₂O, BaSn at 2.7 Å", "Pd₇Se₄ ends, before relaxing and in one cell of its face, in Pd, Pd at 0.5 Å, PdSe₂ at 1.4 Å, Pd at 2.2 Å", "Pd₇Se₄ is chiral, and the search may have laid it in either hand"], "other_endings": ["in the same DFT with Ba₃SnO ending in BaSn, Ba₂O at 2.7 Å, which ranks 0.20 J/m² behind: contact potential +1.93 eV and work of separation 1.99 J/m² (its joined cell's furthest atom, of Pd, moved 2.41 Å; less sure, for a rearranged joined cell and a rearranged bare slab)", "in the same DFT with Pd₇Se₄ ending in PdSe, PdSe at 0.6 Å, Pd at 1.5 Å, Pd at 2.0 Å, which ranks 0.29 J/m² behind: contact potential +2.59 eV and work of separation 1.94 J/m² (its joined cell's furthest atom, of Ba, moved 0.75 Å)", "another pair of endings ties with the first, in this ranking or in the potential's alone, so its values could have come first"], "bonding": "shortest distance across 2.15 Å (Pd–O, the film's atom first); contacts within 1.17 times their covalent radii and 0.7 Å of both atoms' shortest: Pd–O 1.7 per nm² at 2.15–2.22 Å, Se–Ba 13.5 per nm² at 3.09–3.75 Å, Pd–Ba 11.0 per nm² at 3.18–3.82 Å", "structure": {"cell_A": [[5.438, 0.0, 0.0], [0.0, 21.751, 0.0], [0.0, 0.0, 43.2]], "symbols": "Ba Sn Ba Ba O Ba Sn Ba Ba O Ba Sn Ba Ba O Ba Sn Ba Ba O Ba Sn Ba Ba O Ba Sn Ba Ba O Ba Sn Ba Ba O Ba Sn Ba Ba O Ba Sn Ba Ba O Ba Sn Ba Ba O Ba Sn Ba Ba O Ba Sn Ba Ba O Se Pd Pd Se Pd Pd Pd Se Se Pd Pd Se Pd Pd Se Pd Pd Pd Se Se Pd Pd Se Pd Pd Se Pd Pd Pd Se Se Pd Pd Se Pd Pd Se Pd Pd Pd Se Se Pd Pd Se Pd Pd Se Pd Pd Pd Se Se Pd Pd Se Pd Pd Se Pd Pd Pd Se Se Pd Pd Se Pd Pd Se Pd Pd Pd Se Se Pd Pd Se Pd Pd Se Pd Pd Pd Se Se Pd Pd Se Pd Pd Se Pd Pd Pd Se Se Pd Pd", "substrate_atoms": 60, "positions_from_the_learned_potential_A": [[2.71, 2.72, 6.88], [5.43, 0.01, 7.35], [5.44, 2.73, 9.77], [2.71, 0.01, 9.77], [2.7, 2.73, 9.62], [2.72, 2.72, 12.47], [0.0, 0.0, 12.47], [0.0, 2.72, 15.19], [2.72, 0.0, 15.19], [2.72, 2.72, 15.19], [2.69, 2.78, 17.9], [5.43, 0.03, 17.94], [5.37, 3.07, 20.42], [2.72, 0.08, 20.84], [2.68, 2.87, 20.38], [2.71, 8.16, 6.88], [5.43, 5.45, 7.35], [5.44, 8.17, 9.77], [2.71, 5.44, 9.77], [2.7, 8.16, 9.62], [2.72, 8.16, 12.47], [0.0, 5.44, 12.47], [0.0, 8.16, 15.19], [2.72, 5.44, 15.19], [2.72, 8.16, 15.19], [2.74, 8.11, 17.92], [0.02, 5.48, 17.8], [0.05, 8.03, 20.6], [2.77, 5.64, 21.2], [2.8, 8.13, 20.4], [2.71, 13.6, 6.88], [5.43, 10.89, 7.35], [5.44, 13.6, 9.77], [2.71, 10.88, 9.77], [2.7, 13.6, 9.62], [2.72, 13.59, 12.47], [0.0, 10.88, 12.47], [0.0, 13.59, 15.19], [2.72, 10.88, 15.19], [2.72, 13.59, 15.19], [2.79, 13.65, 17.97], [0.03, 10.84, 17.87], [0.15, 13.3, 20.73], [2.97, 10.74, 20.9], [2.67, 13.5, 20.43], [2.71, 19.04, 6.88], [5.43, 16.32, 7.35], [5.44, 19.04, 9.77], [2.71, 16.32, 9.77], [2.7, 19.04, 9.62], [2.72, 19.03, 12.47], [0.0, 16.31, 12.47], [0.0, 19.03, 15.19], [2.72, 16.31, 15.19], [2.72, 19.03, 15.19], [2.72, 18.89, 18.04], [0.0, 16.26, 18.0], [5.42, 19.08, 20.72], [2.68, 15.91, 21.31], [2.69, 19.11, 20.52], [3.3, 3.93, 36.33], [4.89, 2.09, 36.03], [4.9, 5.63, 35.63], [1.07, 0.28, 35.79], [1.4, 3.63, 34.84], [2.89, 1.29, 34.42], [1.22, 6.33, 33.54], [3.84, 6.36, 33.56], [4.88, 2.68, 33.57], [2.98, 4.1, 32.71], [1.3, 1.76, 32.25], [1.13, 5.05, 31.38], [4.93, 21.44, 31.32], [4.85, 3.31, 30.89], [3.21, 1.42, 30.81], [3.04, 5.39, 29.95], [1.37, 0.49, 29.45], [3.12, 2.72, 28.64], [0.43, 2.72, 28.63], [4.9, 6.34, 28.63], [1.38, 4.94, 27.81], [3.05, 0.04, 27.41], [3.2, 3.96, 26.42], [4.84, 2.07, 26.47], [4.91, 5.71, 26.01], [1.24, 0.45, 25.95], [1.51, 3.03, 24.95], [3.34, 0.98, 24.44], [2.25, 5.75, 24.55], [0.07, 5.67, 22.94], [0.1, 1.74, 23.22], [4.28, 3.81, 24.02], [2.36, 2.7, 22.46], [3.3, 18.43, 36.33], [4.89, 16.6, 36.03], [4.9, 20.13, 35.63], [1.07, 14.78, 35.79], [1.4, 18.13, 34.84], [2.89, 15.79, 34.42], [1.22, 20.83, 33.54], [3.84, 20.86, 33.56], [4.88, 17.18, 33.57], [2.98, 18.6, 32.71], [1.3, 16.26, 32.25], [1.13, 19.55, 31.38], [4.93, 14.19, 31.32], [4.85, 17.81, 30.89], [3.21, 15.92, 30.81], [3.04, 19.9, 29.95], [1.37, 14.99, 29.45], [3.12, 17.22, 28.64], [0.43, 17.22, 28.63], [4.9, 20.84, 28.63], [1.38, 19.44, 27.81], [3.08, 14.59, 27.35], [3.12, 18.58, 26.38], [4.82, 16.78, 26.43], [4.89, 20.32, 25.98], [1.18, 15.22, 26.02], [1.17, 18.36, 24.89], [2.85, 16.27, 24.57], [1.12, 21.05, 23.66], [4.09, 20.55, 23.62], [4.95, 17.3, 23.29], [2.56, 18.85, 22.69], [5.16, 14.93, 23.76], [3.3, 11.18, 36.33], [4.89, 9.34, 36.03], [4.9, 12.88, 35.63], [1.07, 7.53, 35.79], [1.4, 10.88, 34.84], [2.89, 8.54, 34.42], [1.22, 13.58, 33.54], [3.84, 13.61, 33.56], [4.88, 9.93, 33.57], [2.98, 11.35, 32.71], [1.3, 9.01, 32.25], [1.13, 12.3, 31.38], [4.93, 6.94, 31.32], [4.85, 10.56, 30.89], [3.21, 8.67, 30.81], [3.04, 12.64, 29.95], [1.37, 7.74, 29.45], [3.12, 9.97, 28.64], [0.43, 9.97, 28.63], [4.9, 13.59, 28.63], [1.38, 12.19, 27.81], [3.04, 7.29, 27.34], [3.23, 11.15, 26.48], [4.91, 9.26, 26.44], [4.88, 12.93, 25.86], [1.14, 7.56, 25.89], [1.33, 10.95, 24.99], [4.45, 7.68, 24.07], [1.98, 13.56, 24.53], [3.95, 12.84, 23.45], [0.47, 10.32, 22.65], [3.96, 10.41, 24.11], [1.82, 8.48, 23.76]], "relaxed_positions_A": [[2.71, 2.72, 6.88], [5.43, 0.01, 7.35], [5.44, 2.73, 9.77], [2.71, 0.01, 9.77], [2.7, 2.73, 9.62], [2.72, 2.72, 12.47], [0.0, 0.0, 12.47], [0.0, 2.72, 15.19], [2.72, 0.0, 15.19], [2.72, 2.72, 15.19], [2.71, 2.78, 17.92], [5.43, 0.06, 17.91], [5.4, 3.1, 20.45], [2.72, 0.14, 20.95], [2.68, 2.9, 20.38], [2.71, 8.16, 6.88], [5.43, 5.45, 7.35], [5.44, 8.17, 9.77], [2.71, 5.44, 9.77], [2.7, 8.16, 9.62], [2.72, 8.16, 12.47], [0.0, 5.44, 12.47], [0.0, 8.16, 15.19], [2.72, 5.44, 15.19], [2.72, 8.16, 15.19], [2.74, 8.13, 17.91], [-0.0, 5.48, 17.72], [0.07, 8.01, 20.53], [2.82, 5.64, 21.26], [2.78, 8.14, 20.37], [2.71, 13.6, 6.88], [5.43, 10.89, 7.35], [5.44, 13.6, 9.77], [2.71, 10.88, 9.77], [2.7, 13.6, 9.62], [2.72, 13.59, 12.47], [0.0, 10.88, 12.47], [0.0, 13.59, 15.19], [2.72, 10.88, 15.19], [2.72, 13.59, 15.19], [2.77, 13.65, 17.99], [0.02, 10.84, 17.83], [0.1, 13.32, 20.72], [2.92, 10.73, 20.94], [2.65, 13.52, 20.42], [2.71, 19.04, 6.88], [5.43, 16.32, 7.35], [5.44, 19.04, 9.77], [2.71, 16.32, 9.77], [2.7, 19.04, 9.62], [2.72, 19.03, 12.47], [0.0, 16.31, 12.47], [0.0, 19.03, 15.19], [2.72, 16.31, 15.19], [2.72, 19.03, 15.19], [2.7, 18.93, 18.07], [0.04, 16.29, 17.89], [5.38, 19.09, 20.76], [2.58, 15.94, 21.4], [2.64, 19.1, 20.53], [3.31, 3.97, 36.36], [4.9, 2.14, 36.06], [4.91, 5.67, 35.66], [1.08, 0.32, 35.82], [1.4, 3.67, 34.87], [2.9, 1.33, 34.45], [1.23, 6.37, 33.57], [3.85, 6.4, 33.59], [4.89, 2.72, 33.6], [2.99, 4.14, 32.74], [1.3, 1.8, 32.28], [1.14, 5.09, 31.41], [4.94, 21.48, 31.35], [4.86, 3.35, 30.92], [3.22, 1.46, 30.84], [3.05, 5.44, 29.98], [1.38, 0.53, 29.48], [3.13, 2.76, 28.67], [0.44, 2.76, 28.66], [4.91, 6.38, 28.66], [1.39, 4.98, 27.84], [3.05, 0.06, 27.43], [3.19, 3.98, 26.43], [4.81, 2.09, 26.48], [4.92, 5.75, 26.03], [1.24, 0.5, 25.97], [1.52, 3.0, 24.98], [3.36, 0.96, 24.41], [2.21, 5.72, 24.59], [0.13, 5.69, 22.92], [0.06, 1.67, 23.19], [4.38, 3.82, 24.06], [2.38, 2.76, 22.5], [3.31, 18.47, 36.36], [4.9, 16.64, 36.06], [4.91, 20.17, 35.66], [1.08, 14.82, 35.82], [1.4, 18.17, 34.87], [2.9, 15.83, 34.45], [1.23, 20.87, 33.57], [3.85, 20.9, 33.59], [4.89, 17.23, 33.6], [2.99, 18.64, 32.74], [1.3, 16.3, 32.28], [1.14, 19.59, 31.41], [4.94, 14.23, 31.35], [4.86, 17.85, 30.92], [3.22, 15.96, 30.84], [3.05, 19.94, 29.98], [1.38, 15.03, 29.48], [3.13, 17.26, 28.67], [0.44, 17.26, 28.66], [4.91, 20.88, 28.66], [1.39, 19.49, 27.84], [3.09, 14.59, 27.37], [3.16, 18.59, 26.44], [4.81, 16.75, 26.44], [4.94, 20.34, 26.02], [1.22, 15.22, 26.0], [1.21, 18.28, 24.99], [2.93, 16.24, 24.54], [1.13, 21.05, 23.73], [4.11, 20.49, 23.64], [5.06, 17.23, 23.3], [2.49, 18.83, 22.72], [5.16, 14.84, 23.66], [3.31, 11.22, 36.36], [4.9, 9.39, 36.06], [4.91, 12.92, 35.66], [1.08, 7.57, 35.82], [1.4, 10.92, 34.87], [2.9, 8.58, 34.45], [1.23, 13.62, 33.57], [3.85, 13.65, 33.59], [4.89, 9.98, 33.6], [2.99, 11.39, 32.74], [1.3, 9.05, 32.28], [1.14, 12.34, 31.41], [4.94, 6.98, 31.35], [4.86, 10.6, 30.92], [3.22, 8.71, 30.84], [3.05, 12.69, 29.98], [1.38, 7.78, 29.48], [3.13, 10.01, 28.67], [0.44, 10.01, 28.66], [4.91, 13.63, 28.66], [1.39, 12.24, 27.84], [3.07, 7.32, 27.36], [3.19, 11.17, 26.51], [4.88, 9.27, 26.46], [4.89, 12.9, 25.85], [1.16, 7.6, 25.94], [1.3, 10.89, 24.98], [4.44, 7.67, 24.05], [1.95, 13.5, 24.56], [3.9, 12.8, 23.43], [0.37, 10.23, 22.67], [3.88, 10.4, 24.15], [1.75, 8.41, 23.76]], "largest_force_eV_per_A": 0.073}, "notes_on_the_results": {"warnings": ["Ba₃SnO has few states at its Fermi level, which its faces, strain or doping can therefore move, and it's calculated without spin–orbit coupling.", "The joined cell has rearranged, moving an atom of Pd in Pd₇Se₄ by 2.5 Å, and another search could end elsewhere.", "Alone, the slab of Pd₇Se₄ has rearranged, moving an atom of Pd by 2.9 Å. Its bare levels are that slab's, and the work is measured against it."]}, "run_times": ["structure search with the learned potential PET-MAD and D3 (159 atoms): 465 s on 16 vCPUs (AMD EPYC).", "r²SCAN+rVV10 relaxation of a slab in our DFT code, 2 runs (159 atoms): 3,823 to 4,051 s each on 60 vCPUs (AMD EPYC, Intel Xeon).", "r²SCAN+rVV10 single point of a slab in our DFT code (159 atoms): 1,612 s on 60 vCPUs (AMD EPYC).", "r²SCAN+rVV10 relaxation of a slab in our DFT code, 2 runs (60 atoms): 368 to 884 s each on 16 vCPUs (Intel Xeon).", "r²SCAN+rVV10 single point of a slab in our DFT code, 2 runs (60 atoms): 377 to 797 s each on 16 vCPUs (AMD EPYC).", "r²SCAN+rVV10 relaxation of a slab in our DFT code, 4 runs (99 to 159 atoms): 232 to 1,897 s each on 16 vCPUs (AMD EPYC, Intel Xeon).", "r²SCAN+rVV10 single point of a slab in our DFT code, 2 runs (99 atoms): 305 to 467 s each on 16 vCPUs (AMD EPYC).", "r²SCAN+rVV10 single point of a slab in our DFT code, 2 runs (159 atoms): 397 to 413 s each on 60 vCPUs (AMD EPYC).", "a step, with no result as it stopped with an error, 4 runs: 473 to 535 s each on 16 vCPUs (AMD EPYC)."]}